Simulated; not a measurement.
{"formula": "Ni3Pt2Au", "space_group": "P4/mmm", "property": "magnetocrystalline anisotropy and orbital moments", "method": {"name": "r²SCAN with spin–orbit coupling, in the projected form, by second variation, summed by tetrahedra", "program": "dft", "known_error": "On 20 ferromagnetic metals in our tests, given their measured structures and orders, it had the measured easy direction for 16 and the anisotropy constant within a factor of two for 10, but another order can reverse its sign. r²SCAN has no unique form for spins that can tilt. On 60 random magnets with small cells, in the DFT code but with smearing, older PAW data and coarser k-meshes, the spin–orbit part in its multicollinear form, which we trust less, differed from the projected form's by a median of 21%, and had the other sign for 6. In the projected form, second variation came within 10% of self-consistent runs for 56 of the 58 of those that had both."}, "notes": ["The anisotropy field is 2K/M, the magnetic hardness is √(K/μ₀M²), and the bound on the energy product is for a coercivity as large as that field.", "With so heavy an element, second variation can be a third off a self-consistent result.", "The anisotropy is for 0 K, and includes the dipolar energy. We haven't tested the orbital moments against measurements.", "An element's sites are numbered as they come in the structure.", "The remaining notes are on the crystal's structure and ground state.", "r²SCAN can give a metal moments that are too large, or that the real one lacks, and can choose the wrong order."], "values": {"anisotropy_constant_MJ_per_m3": 2.92, "anisotropy_energy_meV_per_magnetic_atom": 0.49, "easy_axis": "c", "direction_is_clear_of_the_k_point_error": true, "anisotropy_field_T": 15, "magnetic_hardness_parameter": 3.95, "bound_on_the_energy_product_kJ_per_m3": 47, "spin_magnetisation_T": 0.48, "orbital_moments_μB": {"spins along c": {"Ni1": 0.041, "Ni2": 0.047, "Pt": 0.102, "Au": 0.01}, "spins along a": {"Ni1": 0.001, "Ni2": 0.034, "Pt": 0.117, "Au": 0.021}}}, "structure": {"cell": {"a": 2.735, "c": 10.766}, "sites": [["Ni", "1a", 0, 0, 0], ["Ni", "2g", 0, 0, 0.3255], ["Pt", "2h", 0.5, 0.5, 0.164], ["Au", "1d", 0.5, 0.5, 0.5]], "relaxed_in": "r²SCAN", "starting_structure": "a calculated one from the Alexandria database"}, "ground_state": {"method": "r²SCAN", "program": "dft", "energy_above_hull_meV_per_atom": 52, "magnetic_order": "ferromagnetic"}, "notes_on_the_results": {"notes": ["Spin–orbit coupling is added to the collinear state by second variation. In r²SCAN the spin moments within atomic spheres are Ni1 0.98, Ni2 0.89, Pt 0.40 μB. The magnetic atoms are taken to be those of Ni1 and Ni2.", "The easy axis is c. Spins at right angles to it, along a, cost 0.49 meV per magnetic atom more, so K = 2.92 MJ/m³, to within about 0.33 from the k-points and how they are summed.", "In meV per magnetic atom, the energy along a less that along c is made of +0.379 from spin–orbit coupling in second variation with smearing, +0.112 from removing the smearing and −0.002 from the dipolar fields between the atoms (without a sample's shape). Half the change in each element's spin–orbit energy is Ni +0.360, Pt +0.157, Au −0.076. That splits what two elements cause together equally between them, and would add up to the first part if second order were exact.", "Orbital moments are means over a site's atoms, projected on orthogonalised (Löwdin) atomic orbitals, in second variation, and positive where parallel to the atom's spin.", "The dipolar part is summed over the spin density of the run without spin–orbit coupling. It leaves out each atom's field on itself, taking an atom to be all the points that lie nearest to it.", "In its projected form, r²SCAN sees the spin density only along the direction that is being tested, so a tilt of the spins away from that direction has no exchange field.", "The finest k-mesh has 17,496 points. The directions' energies are summed on it by tetrahedra, which have no smearing but converge more slowly with the k-mesh. The density, the spin and orbital moments and the elements' shares have a Gaussian smearing of 0.1 eV. The PAW data and the cutoff, of 627 eV, are the defaults of the DFT code."]}, "run_times": {"this_property": ["r²SCAN single point (6 atoms, 648 k-points, spin-polarised): 27 s on 4 vCPUs (Intel Xeon).", "NumPy and SciPy, dipolar sum over the spin density: 4 s on 4 vCPUs (Intel Xeon).", "r²SCAN single point with force-theorem magnetic anisotropy, continued from the converged state, 2 runs (6 atoms, 648 k-points, spin-polarised): 3.5 min (5,184-point k-mesh for the non-self-consistent bands) and 5.8 min (17,496-point k-mesh for the non-self-consistent bands) on 4 vCPUs (Intel Xeon).", "Together these used 40 vCPU-minutes."]}}